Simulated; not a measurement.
{"formula": "SrB2O4", "space_group": "P2_1/c", "property": "large polarons", "method": {"name": "r²SCAN, by Fröhlich's model and Feynman's solution of it, from the band masses, the Born charges and the vibrations at Γ", "program": "dft", "known_error": "In our tests on six simple semiconductors and halides, the electrons' coupling lay within 20% of the value that follows from measurements in five (listed by Devreese, arXiv:cond-mat/0004497) and was half of it in CuCl (whose measured phonon we took from memory), and holes, edges of d or f bands and compounds of Pb, Bi or Po weren't tested."}, "notes": ["Masses are in electron masses, at the polar phonons' energy from each band edge, and α is the Fröhlich coupling. The model leaves out short-range forces, which can trap a carrier whatever its α.", "Here k is in the reciprocal vectors of the cell that is given.", "The remaining notes are on the crystal's structure and ground state.", "The gap in r²SCAN is typically 20 to 30% too narrow, by our tests."], "values": {"electron_frohlich_coupling": 2.93, "electron_polaron_binding_meV": 209, "electron_polaron_mass_m_e": null, "hole_frohlich_coupling": null, "hole_polaron_binding_meV": null, "hole_polaron_mass_m_e": null, "mean_longitudinal_polar_phonon_meV": 68}, "structure": {"cell": {"a": 5.369, "b": 11.353, "c": 4.893, "beta": 108.97}, "sites": [["Sr", "4e", 0.1872, 0.1037, 0.3277], ["B", "4e", 0.2711, 0.7289, 0.8001], ["B", "4e", 0.4623, 0.5846, 0.5508], ["O", "4e", 0.1106, 0.7377, 0.9951], ["O", "4e", 0.2908, 0.0108, 0.8607], ["O", "4e", 0.3668, 0.6084, 0.7917], ["O", "4e", 0.4983, 0.69, 0.4071]], "relaxed_in": "r²SCAN", "starting_structure": "a guess, made by putting other elements into another crystal's structure, and relaxing or resizing it with learned potentials"}, "ground_state": {"method": "r²SCAN", "program": "dft", "energy_above_hull_meV_per_atom": 0, "magnetic_order": "none"}, "notes_on_the_results": {"notes": ["ε∞ is 2.90 and ε₀ is 8.43, and 1/ε∞ − 1/ε₀, as a mean over directions, is 0.226. The longitudinal polar modes that screen most lie between 27 and 150 meV. One mean stands for them only roughly.", "Electrons, at Γ: the conductivity mass is 0.75, and α uses ⟨√m⟩² = 0.72. Summed over the polar modes, α is 2.93, and with a mean phonon of 69 meV the length √(ħ/2mω) is 8.8 Å. The polaron is bound by 209 meV, and its mass is 1.4. Another valley at a point near k = (0.5, 0, −0.4), 0.06 eV further from the gap, is left out. By another interpolation of the bands, summed over the whole zone with any other valleys, the conductivity mass is about 0.89 instead, so the polaron's mass counts as no value.", "Holes, at a point near k = (0.05, 0, −0.45): the conductivity mass is 9.6, and α uses ⟨√m⟩² = 7.7, over 2 bands. Summed over the polar modes, α is 9.56, and with a mean phonon of 68 meV the length √(ħ/2mω) is 2.7 Å. The polaron is bound by 859 meV, and its mass is 950. The bands' mixing, which is left out, would make the polaron heavier. By direction and band, the masses run from about 3.8 to 16 or more, so one mass stands for them only roughly. The polaron's binding and mass are unsure, since so strongly coupled a carrier may well trap itself and hop, which a large polaron's model doesn't describe. Many carriers would lie further from the edge than the band was followed, so the conductivity mass and the polaron's mass are rough. None of these numbers for the holes counts as a value, since in r²SCAN another valley at Γ, or a flat stretch of the band, lies within 0.05 eV of their edge, and the model leaves that out.", "Each band within 0.12 eV of an edge is calculated out to 0.4 Å⁻¹ from it, and interpolated smoothly between the calculated directions. The conductivity mass is from the carriers' mean squared speed in those bands, by Boltzmann's weights. Their kT is set to two fifths of the phonons' energy, so that a parabolic band's current would be carried at that energy.", "For the coupling and the range of masses, a band is taken as a parabola in each direction, which understates α and the polaron's mass where it flattens further out. Where it doesn't reach the phonons' energy, the parabola is fitted where it comes nearest to that, and is rough. In the coupling, a split-off band counts by its Boltzmann factor at 300 K, or is left out if it's over 0.04 eV away and flat in some direction. A polaron's mass is the conductivity mass times the factor that Feynman's whole solution gives for the ellipsoid that best fits its band."]}, "run_times": {"this_property": ["r²SCAN DFPT Γ-point phonons, permittivity and Born charges with their ground state (28 atoms, 40 k-points, further k-points of its own for the field's response): 69 s on 16 vCPUs (Intel Xeon).", "r²SCAN single point with band energies, 2 runs (28 atoms, 40 k-points): 20 s (bands at 105 k-points) and 29 s (bands at 197 k-points) on 16 vCPUs (Intel Xeon).", "r²SCAN single point with band energies, 6 runs (28 atoms, 40 k-points): from 15 s (bands at 1 k-point) to 21 s (bands at 11 k-points) on 4 vCPUs (Intel Xeon), summing to 1.9 min.", "Together these used 39 vCPU-minutes."]}}